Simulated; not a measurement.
{"formula": "Sr2NiAs3", "space_group": "Fmmm", "property": "relaxed structure and formation energy", "method": {"name": "r²SCAN", "program": "dft", "known_error": "On compounds other than oxides and halides in our tests, it missed measured formation enthalpies by 0.06 eV per atom and volumes by 1.6% on average. Its competing phases and elements may have used any of our builds. Put on one zero, their energies agreed within 0.13 meV per atom in nine of ten, but about one magnetic run in fifty ended in another state."}, "notes": ["A learned potential took the relaxation's first steps, and DFT finished it. No distortion of lower symmetry was looked for, except any that an order of spins or orbitals brings, so the crystal may be unstable against one.", "The hull is built from a list of measured and predicted phases of these elements, in the same method. Most of those were relaxed by a learned potential and then loosely by DFT, which in a few left the potential's cell as it was.", "In our tests the cohesive energies of 22 transition metals missed by 0.4 eV per atom on average, and a compound carries its elements' errors in proportion.", "The states at the Fermi level are averaged over about 0.1 eV.", "A label such as Sr1 counts that element's sites, in the structure's order.", "Our list of phases has no other structure of this formula, so none was compared."], "structure": {"cell": {"a": 8.849, "b": 9.21, "c": 14.075}, "sites": [["Sr", "8f", 0.25, 0.25, 0.25], ["Sr", "8g", 0.2328, 0, 0], ["Ni", "8i", 0, 0, 0.3271], ["As", "8i", 0, 0, 0.1665], ["As", "16m", 0, 0.2091, 0.4129]], "relaxed_in": "r²SCAN", "before_relaxation": {"source": "a calculated one from the Alexandria database", "space_group": "Fmmm", "cell": {"a": 8.897, "b": 9.244, "c": 14.217}, "sites": [["Sr", "8f", 0.25, 0.25, 0.25], ["Sr", "8g", 0.2347, 0, 0], ["Ni", "8i", 0, 0, 0.3264], ["As", "8i", 0, 0, 0.1651], ["As", "16m", 0, 0.2114, 0.4123]]}}, "values": {"formation_energy_eV_per_atom": -0.867, "energy_above_hull_meV_per_atom": 108, "cohesive_energy_eV_per_atom": 3.68, "band_gap_eV": 0.0, "states_at_fermi_level_per_eV_per_atom": 0.46, "unenhanced_sommerfeld_coefficient_mJ_per_K2_per_mol_of_atoms": 1.08, "density_g_per_cm3": 5.31, "volume_Å3_per_atom": 23.9, "magnetic_order": "none", "dimensions_of_bonding": 3, "is_polar": false, "nearest_neighbours_Å": {"Ni–As": 2.26, "Sr–As": 3.12}, "neighbours": {"Sr1": "8 As (4 at 3.21 and 4 at 3.40 Å) and 4 Ni at 3.37 Å", "Sr2": "10 As (2 at 3.12, 4 at 3.29 and 4 at 3.59 Å) and 2 Ni at 3.39 Å", "Ni": "3 As (1 at 2.26 and 2 at 2.27 Å) [NiAs₃ trigonal plane]", "As1": "1 Ni at 2.26 Å and 6 Sr (2 at 3.12 and 4 at 3.40 Å)", "As2": "1 Ni at 2.27 Å, 1 As at 2.45 Å (Ni–As–As 122°) and 6 Sr (2 at 3.21, 2 at 3.29 and 2 at 3.59 Å)"}, "lowest_mixture_of_other_formulas": [{"formula": "Sr3As4", "space_group": "Fdd2", "share_of_atoms": 0.583, "formation_energy_eV_per_atom": -1.151, "structure_is_from": "the Materials Project"}, {"formula": "SrNi2As2", "space_group": "I4/mmm", "share_of_atoms": 0.417, "formation_energy_eV_per_atom": -0.729, "structure_is_from": "the Materials Project"}], "energy_above_that_mixture_meV_per_atom": 108}, "notes_on_the_results": {"notes": ["Through its 8 As, Sr1 shares faces with 6 Sr, edges with 6 Sr and 4 Ni, and corners with 8 Sr. Through its 10 As, Sr2 shares faces with 8 Sr, edges with 8 Sr and 2 Ni, and corners with 4 Sr and 6 Ni. Through its 3 As, Ni shares edges with 6 Sr, and corners with 6 Sr.", "The formation energy is relative to fcc Sr (ferromagnetic in r²SCAN, unlike the real metal; the moments lower that metal by about 8 meV per Sr atom), ferromagnetic fcc Ni and black As (not its usual form).", "No lower state came from starting with parallel or opposed spins."]}, "run_times": {"relaxation_and_ground_state": ["The learned potential PET-OMat, first guess at the structure, which DFT may not use (12 atoms): 10 s on 4 vCPUs (AMD EPYC).", "r²SCAN single point, 6 runs (12 atoms): from 14 s (32 k-points, spin-polarised) to 60 s (128 k-points, spin-polarised, light settings) on 4 vCPUs (Intel Xeon), summing to 3.4 min.", "r²SCAN single point, 5 runs: from 18 s (12 atoms, 360 k-points) to 32 s (24 atoms, 64 k-points, spin-polarised, light settings) on 16 vCPUs (Intel Xeon), summing to 2.1 min.", "r²SCAN relaxation (12 atoms, 147 k-points, 7 steps): 11 s on 16 vCPUs (AMD EPYC).", "r²SCAN single point with band energies (12 atoms, 144 k-points, bands at 136 k-points): 21 s on 16 vCPUs (Intel Xeon).", "Together these used 56 vCPU-minutes."]}}